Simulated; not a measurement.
{"formula": "Sc6SnSi2Se3", "space_group": "C2/m", "property": "orbital make-up of the electronic states", "method": {"name": "r²SCAN, with Löwdin's projections of the states", "program": "our DFT code", "known_error": "In our tests on 61 crystals, our DFT code and VASP agreed within 0.05 eV on a centre and 1 point on a share nine times in ten, but another choice of orbitals often changes a share by 10 to 60% of itself, and typically moves a centre by 0.1 eV, or by 0.3 for an early metal's d and 0.7 for a metal's p."}, "notes": ["Our DFT code projects the states on free atoms' orbitals, made orthogonal by Löwdin's method, and our own script averages over energy, so counts and shares are approximate.", "A shell's centre is the mean energy of the middle 80% of its filled states, over all its element's atoms, and its marks are the means around their 10% and 90% points. Its count includes its share of the bonds, so a formally empty shell has one too.", "Energies are from the Fermi level, and states are counted down to −17 eV. A shell may have gaps between its marks, so its centre is a mean and needn't be a level. Weight in a distant band can pull a mark far out, and the centre too.", "Densities of states are of both spins, and are converged to about 5%, except beside narrow peaks and in dips. Those at the Fermi level are averaged over about 0.1 eV, so beside a steep edge they take in its tail.", "The rest of the states lies in shells that aren't named, such as most elements' outer s, or in no orbital, as between the atoms. Most metals' empty p shells aren't projected on, so their neighbours' counts and shares take in part of that weight.", "The d shell of Sc is wide enough to take in part of the neighbours' states, so its weight in the filled states and at the Fermi level can be too high.", "These states are calculated without spin–orbit coupling, which would split Se 4p and Sn 5p."], "values": {"filled_shells": {"Sc 3d": {"electrons_per_atom": 1.8, "centre_eV": -2.33, "lower_mark_eV": -6.5, "upper_mark_eV": -0.5}, "Sn 5s": {"electrons_per_atom": 1.5, "centre_eV": -7.34, "lower_mark_eV": -8.3, "upper_mark_eV": -5.3}, "Sn 5p": {"electrons_per_atom": 3.2, "centre_eV": -1.75, "lower_mark_eV": -4.3, "upper_mark_eV": -0.5}, "Si 3p": {"electrons_per_atom": 3.4, "centre_eV": -1.76, "lower_mark_eV": -3.6, "upper_mark_eV": -0.7}, "Se 4p": {"electrons_per_atom": 4.8, "centre_eV": -4.3, "lower_mark_eV": -5.4, "upper_mark_eV": -2.9}}, "states_at_the_fermi_level_per_eV_per_atom": 0.23, "mean_states_per_eV_per_atom_in_ranges_from_the_fermi_level": {"−1.5 to 0 eV": 0.51, "−0.3 to 0 eV": 0.27, "0 to 0.3 eV": 0.2, "0 to 1.5 eV": 0.44}, "shares_at_the_fermi_level_percent": {"Sc 3d": 68, "Sn 5p": 13, "Si 3p": 11, "Se 4p": 5, "the rest": 4}, "states_at_the_fermi_level_per_eV_per_atom_of_its_element": {"Sc 3d": 0.31, "Sn 5s": 0.001, "Sn 5p": 0.36, "Si 3p": 0.15, "Se 4p": 0.044}}, "structure": {"cell": {"a": 17.241, "b": 3.877, "c": 7.964, "beta": 104.59}, "sites": [["Sc", "4i", 0.171, 0, 0.0981], ["Sc", "4i", 0.1722, 0, 0.5742], ["Sc", "4i", 0.4959, 0, 0.7378], ["Sn", "2a", 0, 0, 0], ["Si", "4i", 0.3335, 0, 0.6665], ["Se", "2c", 0, 0, 0.5], ["Se", "4i", 0.3342, 0, 0.1687]], "relaxed_in": "r²SCAN", "starting_structure": "a calculated one from the Alexandria database"}, "ground_state": {"method": "r²SCAN", "program": "our DFT code", "energy_above_hull_meV_per_atom": 70, "magnetic_order": "none"}, "notes_on_the_results": {"notes": ["Within 1.5 eV of the Fermi level the density of states, per eV and atom and averaged over about 0.1 eV, is highest (0.92) at the upper end of that range. Within 1.5 eV of the Fermi level it is lowest (0.19) at +0.15 eV."]}, "run_times": {"this_property": ["Our DFT code, r²SCAN single point with density of states (12 atoms, 500 k-points, 2,601-point k-mesh for the density of states): 2.5 min on 16 vCPUs (Intel Xeon)."]}}